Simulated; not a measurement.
{"formula": "ZnSe", "space_group": "F-43m", "property": "relaxed structure and ground state", "method": {"name": "SCAN", "program": "VASP 6.6.1", "in_general": "The crystal is relaxed with density functional theory in VASP, a plane-wave PAW code, using SCAN, a meta-GGA functional, with spin. DFT starts from a learned potential's guess (PET-MAD or PET-OMat) where that lies near the starting structure, and from the starting structure too where the guess goes far. A few collinear magnetic orders are tried wherever a moment survives, and the relaxation keeps the starting symmetry unless such an order lowers it. All this is at 0 K, for perfectly ordered crystals, without zero-point energy, spin–orbit coupling, a Hubbard U or long-range dispersion forces. VASP gives the energies, forces and stresses, and our own optimiser moves the atoms and the cell, with the stress corrected for the finite cutoff."}, "values": {"volume_Å3_per_atom": 22.52, "density_g_per_cm3": 5.32, "formation_energy_eV_per_atom": -0.781, "band_gap_eV": 1.77, "least_direct_gap_eV": 1.77, "magnetic_order": "none"}, "structure": {"cell": {"a": 5.648}, "sites": [["Zn", "4a", 0, 0, 0], ["Se", "4c", 0.25, 0.25, 0.25]], "relaxed_in": "SCAN", "starting_structure": "a measured one from the Crystallography Open Database", "before_relaxation": {"space_group": "F-43m", "cell": {"a": 5.668}, "sites": [["Zn", "4a", 0, 0, 0], ["Se", "4c", 0.25, 0.25, 0.25]]}}, "measured": ["Measured at an unlisted temperature: a = 5.668 Å (Wyckoff, Crystal Structures, volume 1, 1963; COD 9008857). The relaxed volume is 1.1% smaller."], "notes_on_the_results": {"notes": ["Relaxed ZnSe: space group F-43m, 2 atoms in the primitive cell, 22.52 Å³ per atom, 5.32 g/cm³", "Neighbours: Zn has 4 Se at 2.45 Å [ZnSe₄ tetrahedron]. Se has 4 Zn at 2.45 Å. The shortest Zn–Zn distance is 3.99 Å.", "Formation energy: −0.781 eV per atom, from hcp Zn (space group P6_3/mmc) and trigonal Se (space group P3_121).", "Magnetism: no moments survive from a start with parallel spins.", "Band gap (SCAN): 1.77 eV, direct, at Γ."]}, "run_times": {"this_calculation": ["VASP, SCAN single point, 2 runs (2 atoms): 29 s (5×5×5 k-mesh, spin-polarised, light settings) and 44 s (432 k-points) on 4 vCPUs (Intel Xeon).", "The learned potential PET-OMat, finite-difference Hessian to precondition DFT's relaxation (2 atoms): 11 s on 4 vCPUs (AMD EPYC).", "VASP, SCAN relaxation (2 atoms, 5×5×5 k-mesh, 3 steps): 92 s on 4 vCPUs (Intel Xeon).", "VASP, SCAN single point with band energies (2 atoms, 6×6×6 k-mesh, bands at 70 k-points): 90 s on 4 vCPUs (AMD EPYC).", "Together these used 18 vCPU-minutes."]}}